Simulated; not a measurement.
{"formula": "Ca3PI3", "space_group": "I4_132", "property": "effective masses", "method": {"name": "r²SCAN+rVV10 without spin–orbit coupling or phonons, as the bare bands' conductivity masses, averaged over each edge's carriers at 300 K", "program": "The DFT code and BoltzTraP2 26.3.1", "known_error": "We have no test on bands as narrow as its holes', whose masses depend strongly on the functional, and whose real carriers often hop as small polarons, while in our tests the electrons' masses of 12 semiconductors were 8% off HSE06's."}, "notes": ["The distance to the next band is the least at one k-point, among the states within 0.1 eV of the edge.", "A density-of-states mass gives the effective density of states at 300 K, and can lie under the conductivity mass where a band isn't parabolic.", "Spin–orbit coupling on its heavy atoms can change the masses markedly.", "Spin–orbit coupling splits a degenerate valence top, and in our tests on nine cubic crystals made the holes' density-of-states mass 1.8 times lighter.", "The remaining notes are on the crystal's structure and ground state.", "The gap in r²SCAN+rVV10 is typically 20 to 30% too narrow, by our tests."], "values": {"electron_mass_mₑ": 0.61, "electron_density_of_states_mass_mₑ": 0.99, "effective_density_of_conduction_states_at_300_K_per_cm3": 2.5e+19, "conduction_bottom_at": "Γ", "distance_to_the_next_conduction_band_eV": 0.0, "hole_mass_mₑ": 11, "hole_density_of_states_mass_mₑ": 8.7, "effective_density_of_valence_states_at_300_K_per_cm3": 6.4e+20, "valence_top_at": "Γ", "distance_to_the_next_valence_band_eV": 0.0}, "structure": {"cell": {"a": 12.262}, "sites": [["Ca", "24g", 0.125, 0.1083, 0.3583], ["P", "8a", 0.125, 0.125, 0.125], ["I", "24h", 0.125, 0.3803, 0.8697]], "relaxed_in": "r²SCAN+rVV10", "starting_structure": "a measured one from the Crystallography Open Database"}, "ground_state": {"method": "r²SCAN+rVV10", "program": "dft", "energy_above_hull_meV_per_atom": 0, "magnetic_order": "none"}, "notes_on_the_results": {"notes": ["Two bands meet at the conduction bottom, to within 5 meV.", "Three bands meet at the valence top, to within 5 meV."]}, "run_times": {"this_property": ["r²SCAN+rVV10 single point with band energies, 6 runs (28 atoms, 3×3×3 k-mesh): from 21 s (bands at 8 k-points) to 5.2 min (bands at 320 k-points) on 16 vCPUs (AMD EPYC), summing to 14 min.", "r²SCAN+rVV10 single point with band energies (28 atoms, 3×3×3 k-mesh, bands at 1 k-point): 43 s on 4 vCPUs (AMD EPYC).", "BoltzTraP2, band interpolation and Boltzmann transport (28 atoms, 12 bands, 117 irreducible k-points): 4 s on 4 vCPUs (AMD EPYC).", "Together these used 3.7 vCPU-hours."]}}